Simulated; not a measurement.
{"formula": "Na2YIO6", "space_group": "P2_1/c", "property": "effective masses", "method": {"name": "r²SCAN without spin–orbit coupling or phonons, as the bare bands' conductivity masses, averaged over each edge's carriers at 300 K", "program": "The DFT code and BoltzTraP2 26.3.1", "known_error": "We have no test on bands as narrow as its holes', whose masses depend strongly on the functional, and whose real carriers often hop as small polarons, while in our tests the electrons' masses of 12 semiconductors were 8% off HSE06's."}, "notes": ["A carrier's mass is the harmonic mean over directions.", "The distance to the next band is the least at one k-point, among the states within 0.1 eV of the edge.", "Coordinates of k are in the reciprocal axes of the conventional cell.", "The remaining notes are on the crystal's structure and ground state.", "The gap in r²SCAN is typically 20 to 30% too narrow, by our tests."], "structure": {"cell": {"a": 5.57, "b": 5.678, "c": 9.698, "beta": 124.89}, "sites": [["Na", "4e", 0.258, 0.038, 0.7492], ["Y", "2a", 0, 0, 0], ["I", "2d", 0.5, 0, 0.5], ["O", "4e", 0.1841, 0.0289, 0.2737], ["O", "4e", 0.2718, 0.6852, 0.0436], ["O", "4e", 0.3714, 0.2286, 0.05]], "relaxed_in": "r²SCAN", "starting_structure": "a calculated one from the Alexandria database"}, "values": {"electron_mass_mₑ": 0.75, "electron_masses_by_direction_mₑ": {"normal to the ab plane": 0.69, "along b": 0.75, "along a": 0.83}, "electron_density_of_states_mass_mₑ": 0.96, "effective_density_of_conduction_states_at_300_K_per_cm3": 2.4e+19, "conduction_bottom_at": "Γ", "distance_to_the_next_conduction_band_eV": 0.0, "hole_mass_mₑ": 9.4, "hole_masses_by_direction_mₑ": {"at 25° from the normal to the bc plane": 6.1, "along b": 9.0, "at 5° from [10−1]": 23}, "hole_density_of_states_mass_mₑ": 21, "effective_density_of_valence_states_at_300_K_per_cm3": 2.4e+21, "valence_top_at": "zone-boundary point k = (0.5, 0, 0)", "distance_to_the_next_valence_band_eV": 0.0}, "ground_state": {"method": "r²SCAN", "program": "dft", "energy_above_hull_meV_per_atom": 0, "magnetic_order": "none"}, "run_times": {"this_property": ["r²SCAN single point with band energies, 5 runs (20 atoms, 36 k-points): from 11 s (bands at 67 k-points) to 36 s (bands at 320 k-points) on 16 vCPUs (Intel Xeon), summing to 2.0 min.", "BoltzTraP2, band interpolation and Boltzmann transport (20 atoms, 8 bands, 580 irreducible k-points): 7 s on 4 vCPUs (Intel Xeon).", "Together these used 32 vCPU-minutes."]}}